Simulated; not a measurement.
{"formula": "Sr3V1.5Ti0.5O7", "space_group": "I4/mmm", "property": "random alloy", "of": {"alloy": "Sr3(V1-xTix)2O7", "x": 0.25}, "method": {"name": "r²SCAN+U (U = 1.4 eV on Ti and 1 eV on V) on a special quasirandom cell of 96 atoms, at 0 K and without the entropy of mixing; the gap is HSE06's without spin–orbit coupling, from that cell's highest filled level to its lowest empty one", "program": "The DFT code, and icet 4.0 for the arrangement", "known_error": "In our tests on seven magnetic oxides of Ti or V, HSE06's gap was 0.9 to 2.2 eV wider than the measured one."}, "notes": ["The gap is that of one small arrangement, whose outermost levels may lie on a few atoms, so it can differ in a larger cell.", "In our tests two codes' mixing energies differed by up to 1.3 meV per atom, which here would be 0.04 eV in the interaction parameter.", "HSE06 can hold up the moments of an open d shell, and open a false gap in a compound that is really a metal, or make a real gap far too wide.", "r²SCAN+U can choose the wrong magnetic order for an end member, or give one to a crystal that really has none.", "The cell holds only 4 Ti atoms, so it is a rough stand-in for a random alloy.", "The distances are means over each shared site's 6 nearest atoms.", "The formation energy is relative to fcc Sr (ferromagnetic in r²SCAN, unlike the real metal; the moments lower that metal by about 8 meV per Sr atom), Ti's fitted energy, V's fitted energy and O₂'s fitted energy."], "caution": "Some of these results are doubtful; see the notes after them.", "values": {"band_gap_eV": 2.3, "mixing_energy_meV_per_atom": -7.5, "interaction_parameter_eV_per_shared_site": -0.24, "formation_energy_eV_per_atom": -3.097, "net_spin_moment_μB_per_atom": null, "mean_sizes_of_spin_moments_in_atomic_spheres_μB": {"V": 0.73}, "density_g_per_cm3": 5.19, "volume_Å3_per_atom": 12.68, "volume_above_vegards_law_percent": 0.0, "mean_nearest_neighbour_distances_Å": {"V–O": 1.94, "Ti–O": 1.96}}, "structure": {"cell": {"a": 3.893, "c": 20.081}, "sites": [["Sr", "2a", 0, 0, 0], ["Sr", "4e", 0, 0, 0.1829], [{"V": 0.75, "Ti": 0.25}, "4e", 0, 0, 0.4025], ["O", "2b", 0, 0, 0.5], ["O", "4e", 0, 0, 0.3074], ["O", "8g", 0, 0.5, 0.0956]], "relaxed_in": "r²SCAN+U", "starting_structure": "one between the relaxed Sr3V2O7 and Sr3Ti2O7, both begun in the structure of Sr3V2O7, which is a measured one from the Crystallography Open Database"}, "ground_state": {"method": "r²SCAN+U", "program": "dft", "energy_above_hull_meV_per_atom": 0}, "notes_on_the_results": {"notes": ["Those differ slightly, which adds to the error of any difference between the runs, and can by itself fail a check.", "Among measured and predicted phases the hull is of Sr16V12O39 (P1), Sr2TiO4 (I4/mmm), Sr3V2O8 (R-3m) and Sr3Ti2O7 (I4/mmm), and lies 6 meV per atom below the end members in this structure, from which the mixing energy is taken. The alloy lies below that hull.", "The cell's spins were started in the antiferromagnetic order that was found for Sr3V2O7, with its ions' orbitals filled as in the end members. No other start was tried, so a lower state may exist, and a real alloy's spins may be disordered. The mixing energy is taken from each end member's own lowest state, which for Sr3Ti2O7 has no moments.", "The cell's net moment of 0.02 μB per atom doesn't count as a value, since it depends on how this one arrangement shares the atoms between the two directions of spin.", "A U can give moments to a compound with one d electron that really has none, as it does the metal SrVO₃, and VO₂, whose ions really pair. An end member here has similarly small moments, so the alloy's values may share that doubt.", "The structure is the supercell's average, in Sr3V2O7's symmetry, and the atoms lie up to 0.12 Å from its sites. A learned potential took the relaxation's first steps, and DFT finished it."]}, "run_times": {"this_property": ["The learned potential PET-OMat, first guess at the structure, which DFT may not use (12 atoms): 11 s on 4 vCPUs (AMD EPYC).", "r²SCAN+U single point, 20 runs: from 7 s (12 atoms, 243 k-points, light settings) to 2.6 min (24 atoms, 160 k-points, spin-polarised) on 4 vCPUs, summing to 13 min.", "r²SCAN+U single point, 3 runs (24 atoms, 100 k-points, spin-polarised, light settings): 7 to 10 s each on 16 vCPUs (AMD EPYC), summing to 25 s.", "r²SCAN+U search for the lowest filling of the orbitals, 5 runs (spin-polarised, light settings): from 14 s to 29 min (both of those: 24 atoms, 15 k-points) on 4 vCPUs, summing to 53 min.", "r²SCAN+U relaxation, 2 runs (spin-polarised): 48 s (12 atoms, 256 k-points, 14 steps) and 75 s (24 atoms, 64 k-points, 7 steps) on 4 vCPUs.", "r²SCAN+U relaxation, 5 runs (24 atoms, spin-polarised): from 24 s (64 k-points, 3 steps) to 91 s (128 k-points, 2 steps) on 16 vCPUs, summing to 4.8 min.", "r²SCAN+U single point, 2 runs (spin-polarised): 46 s (12 atoms, 243 k-points, light settings) and 56 s (24 atoms, 36 k-points) on 4 vCPUs (Intel Xeon).", "r²SCAN+U single point (24 atoms, 100 k-points, spin-polarised, light settings): 18 s on 16 vCPUs (AMD EPYC).", "r²SCAN+U single point (96 atoms, 48 k-points, spin-polarised): 23 min on 32 vCPUs (AMD EPYC).", "r²SCAN+U single point with band energies, 2 runs (24 atoms, 189 k-points, spin-polarised): 38 s (bands at 12 k-points) and 97 s (bands at 100 k-points) on 4 vCPUs (Intel Xeon 6975P-C).", "The learned potential PET-MAD, first guess at the structure, which DFT may not use (12 atoms): 14 s on 4 vCPUs (AMD EPYC).", "r²SCAN+U single point, 2 runs (12 atoms): 8 s (64 k-points, spin-polarised) and 10 s (256 k-points) on 4 vCPUs (AMD EPYC).", "r²SCAN+U relaxation (12 atoms, 64 k-points, 5 steps): 10 s on 4 vCPUs (AMD EPYC).", "r²SCAN+U relaxation (96 atoms, 18 k-points, spin-polarised, 8 steps): 21 min on 16 vCPUs (AMD EPYC).", "r²SCAN+U single point with band energies, 2 runs (12 atoms, 256 k-points): 12 s (bands at 20 k-points) and 13 s (bands at 56 k-points) on 4 vCPUs (AMD EPYC).", "The learned potential PET-OMat, relaxations of the shaken end members, with the choice of their supercell (96 atoms): 1.8 min on 4 vCPUs (AMD EPYC).", "icet and the learned potential PET-OMat, search for a special quasirandom structure, and its relaxation to start DFT from (96 atoms): 2.3 min on 4 vCPUs (AMD EPYC).", "r²SCAN+U relaxation, with its SCF unconverged (96 atoms, 18 k-points, spin-polarised): 33 min on 16 vCPUs (AMD EPYC).", "r²SCAN+U relaxation, unconverged (96 atoms, 18 k-points, spin-polarised, 6 steps): 3.7 h on 32 vCPUs (AMD EPYC).", "r²SCAN+U single point with band energies, 2 runs (96 atoms, 48 k-points, spin-polarised): 30 min (bands at 37 k-points) and 46 min (bands at 107 k-points) on 32 vCPUs.", "HSE06 single point with band energies (96 atoms, 8 k-points, bands at 2 k-points, spin-polarised): 4.0 h on 32 vCPUs (Intel Xeon).", "PBEsol+U single point, 2 runs (96 atoms, 4 k-points, spin-polarised): 34 to 38 s each on 16 vCPUs (AMD EPYC).", "PBEsol+U search for the lowest filling of the orbitals (96 atoms, 4 k-points, spin-polarised, light settings): 15 min on 16 vCPUs (AMD EPYC).", "HSE06 single point with band energies (96 atoms, 8 k-points, bands at 2 k-points, spin-polarised): 6.4 min on 32 vCPUs (AMD EPYC).", "Together these used 330 vCPU-hours.", "Its runs, timed or not, include those on its pure end members."]}}